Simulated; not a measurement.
{"formula": "Nd2Co2Al", "space_group": "Immm", "property": "magnetic moments under pressure", "method": {"name": "r²SCAN, from cells of slightly less and more volume with the shape and atoms relaxed, at 0 K", "program": "our DFT code", "known_error": "In our tests of r²SCAN on three strongly magnetic metals, the net moment's fall with pressure was within 12% of the measured one in two of them, but three times too small in YFe₂, and in 29 crystals whose d ln m/d ln V was 1 or more, another meta-GGA found no magnetic order in half, and typically differed by a factor of two in the rest; none of those tests used our PAW files with 4f in the core."}, "notes": ["The remaining notes are on the crystal's structure and ground state.", "Nd is calculated as trivalent, with its 4f electrons held in the core, so their moment and levels are left out. Its PAW file is pslibrary's, regenerated with an added f projector that was set by agreement with VASP.", "r²SCAN puts the magnetic metals Cr, Fe and Co too low in energy beside many of their compounds, so one that has been made can seem unstable, most of all where that element is among its competing phases.", "r²SCAN can give a metal moments that are too large, or that the real one lacks, and can choose the wrong order."], "values": {"log_moment_slope_with_log_volume": 1.54, "hydrostatic_bulk_modulus_GPa": 71.7}, "structure": {"cell": {"a": 4.292, "b": 5.156, "c": 9.285}, "sites": [["Nd", "4i", 0, 0, 0.3069], ["Co", "4g", 0, 0.2666, 0], ["Al", "2b", 0, 0.5, 0.5]], "relaxed_in": "r²SCAN", "starting_structure": "a calculated one from the Materials Project"}, "ground_state": {"method": "r²SCAN", "program": "our DFT code", "energy_above_hull_meV_per_atom": 76, "magnetic_order_without_4f_moments": "ferromagnetic"}, "notes_on_the_results": {"notes": ["With 2% less and more volume (steps of 0.02 in ln V), and the shape and atoms relaxed, in the same magnetic order, the pressure changes by +1.49 and −1.38 GPa, which is a bulk modulus of 71.7 GPa. Each 1% of volume changes a by 0.31%, b by 0.25% and c by 0.45%.", "The integral of the spin density's size, which is 0.83 μB per atom, changes by −3.13% when squeezed and by +3.04% when stretched, so d ln m/d ln V is 1.54. The net moment changes by −0.035 and +0.026 μB per formula unit."]}, "run_times": {"this_property": ["Our DFT code, r²SCAN relaxation in a fixed cell, 8 runs (5 atoms, 864 k-points, spin-polarised): from 15 s (1 step) to 30 s (4 steps) on 16 vCPUs (AMD EPYC), summing to 2.8 min."]}}